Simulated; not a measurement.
{"formula": "Ti2Co2In", "space_group": "Immm", "property": "magnetic ordering temperature, exchange couplings and magnons", "method": {"name": "r²SCAN linear response, with a classical Monte Carlo", "program": "The DFT code and UppASD 6.0.2"}, "notes": ["The spins are turned slightly, with all the electrons free to relax, and the energy is mapped on E = −Σ J e·e over pairs of unit vectors, so a positive J favours parallel spins.", "The model leaves out anisotropy, which can hold a collinear order against a small gain.", "The Curie–Weiss temperature is much rougher than an ordering temperature, and can have the wrong sign where couplings compete.", "A coupling's neighbours are the number of such pairs that an atom of its first site has, on average.", "The remaining notes are on the crystal's structure and ground state.", "r²SCAN puts the magnetic metals Cr, Fe and Co too low in energy beside many of their compounds, so one that has been made can seem unstable, most of all where that element is among its competing phases.", "r²SCAN can give a metal moments that are too large, or that the real one lacks, and can choose the wrong order."], "caution": "Some of these results are doubtful; see the notes after them.", "values": {"neel_temperature_K": 175, "mean_field_temperature_K": 606, "curie_weiss_temperature_K": 429, "model_keeps_the_order": false, "magnon_bandwidth_meV": null, "mean_spins_with_what_they_induce_μB": {"Co": 0.68}, "chief_couplings": [{"pair": "Co–Co", "distance_Å": 2.17, "neighbours": 1, "spins": "parallel", "J_meV": 115.6}, {"pair": "Co–Co", "distance_Å": 2.99, "neighbours": 1, "spins": "parallel", "J_meV": 15.7}, {"pair": "Co–Co", "distance_Å": 4.03, "neighbours": 4, "spins": "opposed", "J_meV": -4.1}, {"pair": "Co–Co", "distance_Å": 4.77, "neighbours": 8, "spins": "opposed", "J_meV": -1.1}, {"pair": "Co–Co", "distance_Å": 5.16, "neighbours": 2, "spins": "parallel", "J_meV": 4.3}, {"pair": "Co–Co", "distance_Å": 8.56, "neighbours": 4, "spins": "parallel", "J_meV": -2.0}]}, "structure": {"cell": {"a": 4.314, "b": 5.165, "c": 6.762}, "sites": [["Ti", "4i", 0, 0, 0.2911], ["Co", "4g", 0, 0.2896, 0], ["In", "2b", 0, 0.5, 0.5]], "relaxed_in": "r²SCAN", "starting_structure": "a guess, made by putting other elements into a structure that a learned potential had relaxed, and scaling its cell"}, "ground_state": {"method": "r²SCAN", "program": "dft", "energy_above_hull_meV_per_atom": 202, "magnetic_order": "antiferromagnetic"}, "notes_on_the_results": {"notes": ["In this calculation it is a metal. The moment on Ti (0.28 μB) counts as induced, and not as a spin. Induced moments are by Hirshfeld's partitioning.", "All of one atom's couplings add up to: Co +155 meV. In such a sum each counts as positive where it favours this order. The model fades them out between 12 and 24 Å, and each sum is of the faded ones, though the chief couplings are given whole. In the model, parallel spins lie 22 meV per spin above this order, with the structure held.", "Cooled in UppASD, the model ends in a spiral or canted state, 0.68 meV per spin below this order. That gain is 0.9% of the cooled state's energy. In that state the Co–Co pairs at 4.03 Å that are opposed in this order have a mean cosine of −0.81, and the Co–Co pairs at 8.56 Å that are parallel in this order have a mean cosine of +0.31.", "In a classical Monte Carlo (UppASD) the cooled state orders at 175 K, against 606 K in mean field. That state isn't the collinear order that was calculated, but is nearly level with it and has no net moment either, so its temperatures are taken for the crystal's. Moments this small change their size as they turn, which the model leaves out, so the temperatures may be wrong by a factor of two or more.", "The response is on a k-mesh of 576 points, with a smearing of 0.1 eV.", "A metal's distant couplings converge slowly. In our test on 142 metals of up to 16 atoms, by the force theorem, a k-mesh 1.5 times as fine, with the couplings faded out by 36 Å, changed the mean-field temperature by a median 1%. It changed those stiffnesses and magnon speeds that we would give as values by a median 3%, and one in ten by over 14%, and it reversed the order's stability against small turns in 9 of the metals.", "The remaining notes are on the crystal's structure and ground state.", "Another structure of this formula, one built by analogy with a form of Ti₂Ni₂In, in space group P4/mbm, lies 107 meV per atom below the crystal."]}, "run_times": {"this_property": ["r²SCAN single point (10 atoms, 96 k-points, spin-polarised, light settings): 11 s on 4 vCPUs (Intel Xeon).", "r²SCAN single point with exchange couplings (10 atoms, 576 k-points, spin-polarised): 8.7 min on 16 vCPUs (Intel Xeon).", "UppASD, classical Heisenberg Monte Carlo temperature scan with the model's ground state (4 spins and 3,072 couplings per cell, supercells of some thousands of spins): 8.6 min on 4 vCPUs (AMD EPYC).", "Together these used 2.9 vCPU-hours."]}}